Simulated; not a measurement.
{"material": "amorphous SiO₂/largely crystalline HfO₂ with an oxide layer of 75% Y and 25% Sr", "family": "dipole layers between amorphous silica and largely crystalline hafnia", "design": {"dopant": "Sr", "codopant": "Y", "share": 75}, "added_cations_1e14_per_cm2": {"Sr": 1.81, "Y": 5.44}, "method": "Learned potentials made this structure. NEP89 quenched the two films, and PET-MAD relaxed them, and then, with every mass set to 25 u, melted the middle of the stack at 5000 K, held it at 3200 K for 4.5 ps, cooled it to 1400 K in 9 ps and then to 100 K, and relaxed it. r²SCAN at 500 eV (PAW, Γ point, dipole correction) then relaxed it for up to 12 steps, towards 0.12 eV/Å. Atoms tagged 0 stayed where the potentials put them, and those tagged 2 moved as one body. The undoped stacks' and crystalline oxides' values were calculated beforehand in the DFT code, with the same PAW files. A threshold shift is the vacuum step of a blank, which is the same stack with a layer of HfO₂, less this stack's.", "check_against_measurements": "This method missed its check: for six elements, differences between mean shifts were 0.32 V off, where 0.25 was allowed and predicting no change gives 0.44. That supports a large change's direction, and not its size. The other quantities are unchecked. Measured with Sr alone, in other stacks: the most negative of five caps of unknown dose (Kirsch et al., Applied Physics Letters, 2008), whose shifts were 0.25 to 0.6 V in size (Sivasubramani et al., VLSI Symposium 2007). Measured with Y alone, in other stacks: −0.14 V for 0.1 nm of its oxide, and −0.22 V for 0.7 nm (Zheng et al., IEEE Transactions on Electron Devices, 2022).", "limits": "There is no silicon channel, gate metal or fixed charge, and the layer was put at the interface by hand. The potentials have no explicit long-range electrostatics. PET-MAD's energies favour large dipoles more than r²SCAN's do, so it probably exaggerates differences between layers. The slab's free faces can set its gap. The melt's height is fixed by an assumed volume for each oxide, which the added thickness mostly repeats.", "note": "This is one small glass. Its step scatters from glass to glass by 0.6 to 1.2 V, depending on the layer, so only the mean of many is a prediction. A state's shares are as the DFT code divides it among the atoms, and another division would give other shares.", "zero_of_the_shifts": "The blank only adds HfO₂ to HfO₂, which should shift nothing, yet its vacuum step lies 0.26 ± 0.05 V from that of the stack with no layer, for an unknown cause. So the zero of these shifts is unsure by about that much, and those from the blank were mostly more negative than the measured ones.", "threshold_shift_of_all_cells_V": {"mean": -0.587, "standard_error": 0.08, "cells": 128, "mean_from_the_stack_with_no_layer": -0.322}, "r2SCAN": {"vacuum_step_hafnia_less_silica_eV": 0.282, "slab_gap_eV": 3.754, "highest_filled_state_shares": {"O": 0.94, "Si": 0.0, "Hf": 0.04, "Sr": 0.0, "Y": 0.01}, "lowest_empty_state_shares": {"O": 0.7, "Si": 0.22, "Hf": 0.01, "Sr": 0.01, "Y": 0.06}, "threshold_shift_V": -1.25, "largest_force_left_eV_per_angstrom": 0.044, "dopants": {"Sr": {"effective_coordination_number": 6.31, "oxygen_bond_angstrom": 2.619, "share_of_its_oxygens_on_Si": 0.09, "share_of_its_oxygens_on_Hf": 0.91}, "Y": {"effective_coordination_number": 5.32, "oxygen_bond_angstrom": 2.261, "share_of_its_oxygens_on_Si": 0.35, "share_of_its_oxygens_on_Hf": 0.65}}, "Si_O_Si_bridges": 45, "oxygens_on_one_Si": 6, "O_O_bonds": 0}, "structure_from_the_learned_potentials": {"cell_angstrom": [10.5, 10.5, 29.0], "elements": "O O O Si O O Si O O Si Si Si O O Si Si O Si O Si O Si Si Si O O Si O Si O O O Si Si O O Si O O Si O O Si O O O O O O O O O O Si O Si Si O O Si O O O O O O O O Si O O O O Hf Hf O O O O O O O O Hf Hf O O Hf O O O Hf O O O O Hf Hf O O O O Hf O Hf O O O Hf O Hf Hf O O O O O Hf Hf Hf O O O Hf Hf O O Hf O Hf O O O Hf O Hf O O O O Hf O Hf O O O O Sr O O Y Y Y O Y O Sr O O O Y Y O", "tags": "0110111100111100010000100000110111010111101111010000110011100111100010102121122122212112121111111122221112222122121112211221221112222211211222111111111111111111111", "positions_angstrom": [[9.99, 1.163, 5.219], [6.661, 0.776, 10.791], [2.328, 3.123, 12.388], [6.334, 0.602, 7.008], [10.198, 8.068, 9.18], [5.711, 4.841, 11.447], [7.173, 4.137, 11.65], [0.564, 9.222, 11.268], [8.33, 4.993, 7.711], [7.31, 4.896, 8.975], [0.012, 1.555, 9.047], [3.662, 7.615, 9.136], [8.403, 9.327, 10.506], [0.674, 2.758, 9.918], [10.016, 8.405, 7.599], [2.273, 7.023, 6.829], [2.165, 5.665, 5.931], [9.462, 5.853, 12.801], [5.89, 4.426, 8.295], [10.462, 2.546, 6.008], [2.137, 4.033, 8.0], [7.879, 7.685, 5.785], [3.141, 1.994, 11.457], [8.198, 4.75, 6.094], [9.816, 9.944, 7.098], [5.176, 10.099, 6.456], [4.969, 8.501, 6.678], [7.59, 0.715, 5.99], [6.228, 1.364, 12.222], [6.946, 6.314, 9.734], [8.616, 7.689, 7.223], [6.737, 7.629, 14.635], [1.596, 4.648, 12.032], [9.744, 8.398, 10.713], [2.608, 6.528, 8.354], [7.838, 3.928, 10.173], [9.007, 10.452, 5.773], [3.356, 2.03, 15.144], [3.262, 2.641, 9.983], [7.782, 0.165, 9.793], [2.485, 0.501, 11.411], [3.49, 7.952, 6.234], [5.77, 6.394, 10.883], [9.528, 7.16, 11.763], [9.04, 1.177, 9.581], [6.338, 0.408, 13.472], [8.546, 9.016, 5.022], [2.332, 5.621, 13.037], [6.987, 0.029, 8.374], [0.841, 7.789, 6.878], [8.214, 6.169, 5.252], [1.482, 3.083, 5.647], [4.314, 6.746, 10.307], [5.514, 7.499, 13.599], [6.249, 7.796, 5.94], [5.566, 3.624, 6.896], [2.009, 3.608, 9.511], [7.971, 5.146, 12.633], [1.042, 0.291, 9.191], [2.477, 4.132, 6.415], [10.492, 2.224, 7.59], [4.573, 1.768, 12.223], [6.1, 7.44, 12.054], [2.796, 8.874, 9.747], [4.872, 6.03, 13.982], [5.664, 2.043, 7.209], [4.088, 3.887, 6.268], [4.992, 8.235, 8.267], [1.738, 9.935, 10.388], [6.736, 4.058, 5.848], [1.962, 4.894, 10.479], [9.41, 3.754, 5.664], [3.628, 0.484, 21.964], [8.893, 0.249, 19.855], [2.216, 5.741, 22.449], [8.612, 3.88, 19.23], [9.512, 10.425, 16.402], [8.837, 2.242, 23.929], [8.838, 9.238, 23.93], [2.2, 5.516, 20.288], [1.101, 0.492, 22.164], [6.352, 3.993, 22.164], [0.779, 9.242, 23.976], [6.887, 4.719, 18.497], [10.132, 0.491, 23.556], [1.818, 10.128, 17.674], [5.22, 9.564, 19.592], [2.217, 9.241, 22.45], [2.614, 5.404, 15.764], [8.838, 5.743, 23.932], [3.699, 7.48, 18.978], [10.45, 4.2, 19.724], [0.374, 4.138, 17.86], [3.786, 1.144, 18.496], [7.35, 6.062, 20.246], [2.067, 2.546, 20.278], [5.563, 7.522, 19.939], [4.566, 2.358, 16.787], [8.88, 7.486, 21.972], [3.587, 9.239, 23.922], [8.88, 0.486, 21.973], [0.778, 2.242, 23.977], [0.195, 9.058, 17.015], [7.708, 9.089, 20.405], [3.749, 6.022, 17.41], [6.353, 0.494, 22.164], [3.627, 3.988, 21.966], [1.099, 3.991, 22.161], [4.88, 7.491, 23.551], [10.228, 6.214, 19.799], [7.468, 9.242, 22.457], [2.215, 2.242, 22.449], [1.435, 7.053, 17.808], [6.026, 2.241, 23.978], [5.009, 5.404, 19.469], [0.832, 8.06, 15.424], [10.467, 1.341, 19.204], [4.88, 0.49, 23.55], [10.132, 3.99, 23.555], [1.883, 0.667, 19.426], [5.007, 2.514, 20.43], [1.102, 7.49, 22.163], [6.353, 7.493, 22.166], [5.909, 1.053, 19.493], [4.88, 3.991, 23.55], [6.027, 5.741, 23.978], [3.549, 3.854, 17.805], [8.658, 7.529, 19.407], [5.5, 3.507, 15.312], [7.467, 2.242, 22.456], [3.585, 2.239, 23.92], [3.587, 5.742, 23.921], [0.78, 5.74, 23.976], [10.132, 7.49, 23.555], [2.138, 9.332, 20.304], [1.565, 7.384, 19.695], [3.629, 7.487, 21.965], [5.138, 0.271, 16.331], [10.172, 9.003, 19.312], [8.877, 3.99, 21.973], [7.467, 5.742, 22.458], [6.027, 9.243, 23.977], [3.716, 3.819, 19.868], [9.217, 7.577, 17.367], [5.634, 5.6, 16.978], [7.596, 0.365, 18.349], [9.581, 5.989, 14.385], [7.364, 9.24, 16.391], [10.5, 4.717, 12.227], [6.768, 7.619, 18.398], [3.65, 4.11, 14.274], [6.849, 5.383, 15.192], [3.926, 9.421, 17.751], [7.586, 1.766, 20.399], [4.39, 0.246, 14.315], [6.222, 2.772, 18.028], [8.982, 2.281, 17.248], [8.173, 4.842, 16.834], [4.289, 8.603, 13.663], [7.023, 2.757, 12.439], [2.621, 7.277, 14.578], [10.404, 5.888, 16.509], [3.867, 7.761, 16.323]]}, "structure_after_r2SCAN": {"cell_angstrom": [10.5, 10.5, 29.0], "elements": "O O O Si O O Si O O Si Si Si O O Si Si O Si O Si O Si Si Si O O Si O Si O O O Si Si O O Si O O Si O O Si O O O O O O O O O O Si O Si Si O O Si O O O O O O O O Si O O O O Hf Hf O O O O O O O O Hf Hf O O Hf O O O Hf O O O O Hf Hf O O O O Hf O Hf O O O Hf O Hf Hf O O O O O Hf Hf Hf O O O Hf Hf O O Hf O Hf O O O Hf O Hf O O O O Hf O Hf O O O O Sr O O Y Y Y O Y O Sr O O O Y Y O", "tags": "0110111100111100010000100000110111010111101111010000110011100111100010102121122122212112121111111122221112222122121112211221221112222211211222111111111111111111111", "positions_angstrom": [[9.99, 1.163, 5.219], [6.728, 0.819, 10.774], [2.465, 3.163, 12.395], [6.334, 0.602, 7.008], [10.236, 8.088, 9.166], [5.813, 4.94, 11.498], [7.266, 4.206, 11.667], [0.59, 9.306, 11.236], [8.33, 4.993, 7.711], [7.31, 4.896, 8.975], [0.053, 1.585, 9.056], [3.671, 7.618, 9.15], [8.441, 9.345, 10.471], [0.707, 2.791, 9.921], [10.016, 8.405, 7.599], [2.273, 7.023, 6.829], [2.165, 5.665, 5.931], [9.615, 5.934, 12.782], [5.89, 4.426, 8.295], [10.462, 2.546, 6.008], [2.137, 4.033, 8.0], [7.879, 7.685, 5.785], [3.236, 2.022, 11.461], [8.198, 4.75, 6.094], [9.816, 9.944, 7.098], [5.176, 10.099, 6.456], [4.969, 8.501, 6.678], [7.59, 0.715, 5.99], [6.325, 1.417, 12.208], [6.965, 6.336, 9.673], [8.616, 7.689, 7.223], [7.045, 7.928, 14.499], [1.79, 4.703, 12.07], [9.796, 8.45, 10.694], [2.608, 6.528, 8.354], [7.872, 3.959, 10.167], [9.007, 10.452, 5.773], [3.806, 2.256, 15.151], [3.315, 2.66, 9.97], [7.818, 0.184, 9.777], [2.542, 0.548, 11.38], [3.49, 7.952, 6.234], [5.848, 6.474, 10.869], [9.628, 7.194, 11.705], [9.079, 1.188, 9.56], [6.515, 0.503, 13.471], [8.546, 9.016, 5.022], [2.583, 5.688, 13.016], [6.987, 0.029, 8.374], [0.841, 7.789, 6.878], [8.214, 6.169, 5.252], [1.482, 3.083, 5.647], [4.361, 6.784, 10.328], [5.798, 7.731, 13.51], [6.249, 7.796, 5.94], [5.566, 3.624, 6.896], [2.057, 3.627, 9.527], [8.145, 5.187, 12.6], [1.099, 0.334, 9.157], [2.477, 4.132, 6.415], [10.492, 2.224, 7.59], [4.68, 1.785, 12.182], [6.291, 7.581, 11.931], [2.81, 8.887, 9.738], [5.184, 6.27, 13.938], [5.664, 2.043, 7.209], [4.088, 3.887, 6.268], [4.992, 8.235, 8.267], [1.787, 9.992, 10.372], [6.736, 4.058, 5.848], [2.056, 4.917, 10.485], [9.41, 3.754, 5.664], [4.187, 0.799, 21.881], [9.419, 0.546, 19.768], [2.775, 6.055, 22.366], [9.103, 4.192, 19.167], [10.008, 10.674, 16.301], [9.396, 2.557, 23.846], [9.398, 9.553, 23.847], [2.706, 5.816, 20.202], [1.66, 0.806, 22.081], [6.911, 4.307, 22.081], [1.338, 9.556, 23.893], [7.381, 4.99, 18.443], [10.692, 0.805, 23.473], [2.298, 10.416, 17.577], [5.736, 9.841, 19.566], [2.776, 9.555, 22.366], [3.048, 5.633, 15.721], [9.397, 6.057, 23.848], [4.189, 7.746, 18.919], [10.949, 4.502, 19.673], [0.851, 4.447, 17.801], [4.271, 1.418, 18.448], [7.856, 6.368, 20.184], [2.578, 2.851, 20.197], [6.052, 7.788, 19.911], [5.067, 2.629, 16.754], [9.439, 7.8, 21.888], [4.146, 9.553, 23.839], [9.44, 0.801, 21.89], [1.337, 2.556, 23.894], [0.679, 9.314, 16.941], [8.25, 9.406, 20.33], [4.197, 6.318, 17.331], [6.912, 0.808, 22.08], [4.186, 4.303, 21.883], [1.658, 4.305, 22.078], [5.439, 7.805, 23.468], [10.716, 6.509, 19.736], [8.027, 9.556, 22.374], [2.774, 2.556, 22.365], [1.894, 7.345, 17.74], [6.585, 2.556, 23.894], [5.523, 5.692, 19.419], [1.18, 8.214, 15.342], [10.97, 1.66, 19.108], [5.439, 0.804, 23.466], [10.692, 4.305, 23.472], [2.382, 0.978, 19.336], [5.546, 2.844, 20.315], [1.661, 7.805, 22.08], [6.912, 7.807, 22.082], [6.435, 1.334, 19.459], [5.439, 4.305, 23.467], [6.586, 6.055, 23.895], [4.065, 4.14, 17.738], [9.144, 7.83, 19.347], [5.919, 3.809, 15.257], [8.026, 2.557, 22.372], [4.144, 2.554, 23.836], [4.146, 6.057, 23.838], [1.339, 6.054, 23.892], [10.691, 7.805, 23.472], [2.67, 9.644, 20.194], [2.048, 7.688, 19.622], [4.188, 7.801, 21.881], [5.614, 0.512, 16.342], [10.688, 9.283, 19.213], [9.436, 4.304, 21.89], [8.026, 6.056, 22.374], [6.586, 9.558, 23.894], [4.222, 4.133, 19.801], [9.669, 7.872, 17.307], [6.086, 5.938, 16.927], [8.11, 0.661, 18.271], [9.688, 6.169, 14.352], [7.829, 9.508, 16.323], [10.696, 4.803, 12.302], [7.246, 7.92, 18.358], [4.036, 4.304, 14.249], [7.249, 5.68, 15.145], [4.398, 9.681, 17.779], [8.122, 2.058, 20.314], [4.651, 0.337, 14.463], [6.745, 3.043, 17.93], [9.478, 2.568, 17.17], [8.617, 5.124, 16.773], [4.541, 8.792, 13.525], [7.104, 2.817, 12.417], [2.976, 7.443, 14.508], [10.771, 6.155, 16.469], [4.23, 8.082, 16.236]]}, "run_times": ["melt and quench of 2 cells with the learned potential PET-MAD, 64 runs (163 atoms): 2,223 to 6,086 s each on 4 vCPUs (AMD EPYC, Intel Xeon).", "r²SCAN relaxation, 128 runs (163 atoms): 107 to 1,267 s each on 16 vCPUs (AMD EPYC, Intel Xeon).", "HSE06 single point, 4 runs (163 atoms): 440 to 743 s each on 16 vCPUs (AMD EPYC)."]}